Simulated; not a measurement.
{"material": "amorphous Si₆₃Ge₂₅Zr₁₂ oxide", "nominal_atomic_percent": {"Ge": 8.33, "O": 66.67, "Si": 21.0, "Zr": 4.0}, "how_its_cells_were_made": "The learned potential PET-MAD-S 1.6 cooled 6 melts of about 100 atoms (starting temperature 4100 to 4300 K) at 91 to 95 K/ps, with its pressure corrected to DFT's, to 45% of their starting temperature, and then to 300 K in a few ps. VASP, in r²SCAN+rVV10 without spin, then relaxed each glass's atoms and volume at 0 K. Springs kept the hot anions from pairing. So fast a quench leaves more disorder than a real glass has, and the composition may really crystallise or unmix.", "cell": "Number 3 of 6. One cell's values scatter about the glass's.", "atoms_in_the_cell": {"Ge": 8, "O": 66, "Si": 21, "Zr": 4}, "structure": {"method": "A learned potential's quench, last relaxed in r²SCAN+rVV10 by our DFT code.", "cubic_cell_side_angstrom": 11.428, "positions_angstrom": {"Ge": [[9.87, 6.4, 7.21], [8.01, 2.91, 2.41], [5.66, 9.8, 6.49], [1.22, 9.59, 4.48], [4.05, 3.37, 5.95], [10.53, 9.6, 6.76], [10.71, 2.38, 8.73], [6.94, 2.46, 5.53]], "O": [[5.6, 4.11, 9.3], [11.0, 10.04, 5.05], [5.82, 7.53, 0.56], [10.62, 5.09, 6.36], [1.12, 1.44, 5.54], [9.58, 3.44, 1.88], [10.39, 3.73, 9.78], [7.67, 0.9, 5.9], [8.04, 6.96, 2.11], [7.71, 4.02, 5.45], [10.65, 7.88, 6.76], [6.17, 6.6, 5.24], [11.4, 3.53, 4.37], [2.14, 10.87, 3.77], [10.53, 1.13, 3.9], [5.26, 2.56, 4.99], [6.34, 8.79, 2.67], [1.31, 8.32, 3.31], [9.78, 5.63, 3.89], [4.76, 4.61, 6.91], [9.06, 10.53, 6.6], [6.03, 6.47, 8.02], [3.23, 0.39, 1.51], [8.29, 10.53, 9.51], [3.58, 8.42, 1.86], [4.79, 9.97, 0.27], [1.78, 9.13, 6.05], [7.94, 9.06, 0.43], [2.32, 8.03, 8.38], [6.62, 2.39, 7.43], [5.64, 10.26, 4.81], [7.78, 1.88, 3.78], [0.93, 5.91, 4.57], [7.37, 4.54, 2.74], [5.34, 0.99, 0.03], [8.54, 5.19, 11.08], [6.95, 8.64, 6.78], [10.9, 6.13, 0.72], [4.27, 8.82, 6.79], [9.37, 1.72, 7.88], [11.28, 1.04, 9.69], [0.66, 2.81, 7.72], [10.18, 10.3, 11.38], [1.74, 0.4, 7.95], [1.89, 6.49, 1.49], [11.23, 10.14, 8.23], [1.25, 10.47, 10.36], [8.1, 4.2, 8.66], [3.28, 6.58, 3.7], [7.16, 1.91, 9.8], [7.99, 10.5, 3.48], [2.92, 4.26, 4.96], [5.98, 11.06, 7.6], [1.41, 1.76, 2.9], [0.58, 8.5, 0.48], [1.39, 6.52, 10.32], [7.09, 2.63, 0.96], [9.77, 6.19, 8.92], [5.64, 11.31, 2.42], [7.93, 0.26, 0.34], [3.64, 5.83, 9.05], [8.28, 6.49, 6.46], [0.76, 10.94, 1.51], [3.59, 7.89, 10.68], [3.19, 2.28, 6.96], [2.81, 6.65, 6.25]], "Si": [[6.73, 7.06, 6.68], [9.2, 4.84, 9.67], [6.39, 10.23, 3.38], [4.45, 8.41, 0.49], [2.51, 5.82, 4.9], [7.1, 8.08, 1.42], [0.81, 6.91, 0.36], [2.74, 7.06, 9.6], [0.32, 10.07, 0.22], [8.59, 10.35, 11.09], [6.85, 3.21, 8.8], [6.89, 1.42, 11.38], [2.51, 7.47, 2.6], [4.97, 5.27, 8.35], [11.02, 5.03, 4.77], [0.69, 11.23, 9.05], [1.67, 1.74, 7.03], [4.72, 11.36, 1.09], [1.89, 0.29, 2.38], [0.42, 2.0, 4.17], [2.81, 8.16, 6.84]], "Zr": [[9.06, 0.12, 4.68], [9.27, 5.39, 1.48], [7.71, 5.63, 4.36], [7.83, 0.37, 8.0]]}}, "density": {"method": "The volume that VASP's r²SCAN+rVV10 gave after the learned potential's quench.", "known_error": "It was 4% from the measured density (root mean square) in 45 oxide glasses and dense films.", "g_per_cm3": 2.88}, "thermal_conductivity": {"method": "Calculated by the harmonic theory of Allen and Feldman, in r²SCAN+rVV10 without spin, by our plane-wave PAW DFT code. That relaxed the cell's atoms again at its volume, to 0.003 eV/Å, and found its force constants by perturbation theory, at 500 eV and Γ. They were interpolated to 4×4×4 wavevectors, with the long-ranged forces of the Born charges. A mode's diffusivity sums its couplings to the others by the heat flux, and we gave that sum's delta function a Gaussian's standard deviation of 1.4 meV, which is four spacings of the lower half of the modes. The modes have Bose–Einstein statistics, and the structure is frozen at every temperature. Anharmonicity, the long free paths of sound waves, any electrons' heat and a film's interfaces are left out.", "known_error": "It usually reads low, and it failed its check on films. For about 55 bulk oxide glasses at room temperature, it gave a median 0.8 of the measured value, and 0.65 to 1.1 for eight in ten. About a quarter of those were measured as diffusivities, which we multiplied by our own heat capacities. For 19 oxide and nitride films the median was 0.8 too, but that range was 0.5 to 1.6, and it predicted the changes between one laboratory's films no better than assuming none. In–Zn and In–Ga–Zn oxides read 0.45 to 0.75, and no oxide of Hf or Zr could be checked. Other temperatures are nearly unchecked, and the cold values can be much lower still, as Si₃N₄'s was at 100 K.", "at_300_k_w_per_m_k": 0.74, "along_x_y_and_z_at_300_k_w_per_m_k": [0.77, 0.691, 0.76], "by_temperature_w_per_m_k": {"100 K": 0.412, "150 K": 0.547, "200 K": 0.634, "250 K": 0.695, "300 K": 0.74, "400 K": 0.802, "500 K": 0.841, "600 K": 0.867}}, "dielectric_response": {"method": "Perturbation theory in r²SCAN+rVV10 by our DFT code, on a shifted 2×2×2 mesh, with the ions' part from the harmonic modes at Γ. One soft mode can dominate that part in a cell.", "known_error": "These weren't themselves checked against measurements. In 356 oxide cells both constants were a median 2% above those of a method in VASP, whose static constant erred by about 25% against measured oxides. That one was 1.6 to 1.8 times too high for five of nine films with much La or Zr, and only 0.4 to 0.6 of the four highest measured constants, those of Nb₂O₅, SrTa₂O₆, LaLuO₃ and a bismuth borate.", "electronic_dielectric_constant": 2.45, "static_dielectric_constant": 5.38, "mean_born_charges_e": {"Ge": 3.28, "O": -1.72, "Si": 3.35, "Zr": 4.29}}, "run_times": ["r²SCAN+rVV10 relaxation, perturbation theory with a field and Allen–Feldman sums in our DFT code (99 atoms): 494 s on 16 vCPUs (AMD EPYC)."]}